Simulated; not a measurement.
{"material": "amorphous SiO₂/largely crystalline HfO₂ with an oxide layer of 75% Po and 25% In", "family": "dipole layers between amorphous silica and largely crystalline hafnia", "design": {"dopant": "Po", "codopant": "In", "share": 25}, "added_cations_1e14_per_cm2": {"In": 1.81, "Po": 5.44}, "method": "Learned potentials made this structure. NEP89 quenched the two films, and PET-MAD relaxed them, and then, with every mass set to 25 u, melted the middle of the stack at 5000 K, held it at 3200 K for 4.5 ps, cooled it to 1400 K in 9 ps and then to 100 K, and relaxed it. r²SCAN at 500 eV (PAW, Γ point, dipole correction) then relaxed it for up to 12 steps, towards 0.12 eV/Å. Atoms tagged 0 stayed where the potentials put them, and those tagged 2 moved as one body. The undoped stacks' and crystalline oxides' values were calculated beforehand in the DFT code, with the same PAW files. A threshold shift is the vacuum step of a blank, which is the same stack with a layer of HfO₂, less this stack's.", "check_against_measurements": "This method missed its check: for six elements, differences between mean shifts were 0.32 V off, where 0.25 was allowed and predicting no change gives 0.44. That supports a large change's direction, and not its size. The other quantities are unchecked. No measured shift was compared for In. No measured shift was compared for Po.", "limits": "There is no silicon channel, gate metal or fixed charge, and the layer was put at the interface by hand. The potentials have no explicit long-range electrostatics. PET-MAD's energies favour large dipoles more than r²SCAN's do, so it probably exaggerates differences between layers. The slab's free faces can set its gap. The melt's height is fixed by an assumed volume for each oxide, which the added thickness mostly repeats.", "note": "This is one small glass. Its step scatters from glass to glass by 0.6 to 1.2 V, depending on the layer, so only the mean of many is a prediction. A state's shares are as the DFT code divides it among the atoms, and another division would give other shares.", "zero_of_the_shifts": "The blank only adds HfO₂ to HfO₂, which should shift nothing, yet its vacuum step lies 0.26 ± 0.05 V from that of the stack with no layer, for an unknown cause. So the zero of these shifts is unsure by about that much, and those from the blank were mostly more negative than the measured ones.", "threshold_shift_of_all_cells_V": {"mean": -0.716, "standard_error": 0.068, "cells": 125, "mean_from_the_stack_with_no_layer": -0.455}, "r2SCAN": {"vacuum_step_hafnia_less_silica_eV": -1.066, "slab_gap_eV": 3.724, "highest_filled_state_shares": {"O": 0.92, "Si": 0.0, "Hf": 0.04, "Po": 0.04, "In": 0.0}, "lowest_empty_state_shares": {"O": 0.46, "Si": 0.01, "Hf": 0.05, "Po": 0.44, "In": 0.05}, "threshold_shift_V": 0.27, "largest_force_left_eV_per_angstrom": 0.104, "dopants": {"In": {"effective_coordination_number": 4.77, "oxygen_bond_angstrom": 2.106, "share_of_its_oxygens_on_Si": 0.5, "share_of_its_oxygens_on_Hf": 0.2}, "Po": {"effective_coordination_number": 3.53, "oxygen_bond_angstrom": 2.057, "share_of_its_oxygens_on_Si": 0.23, "share_of_its_oxygens_on_Hf": 0.64}}, "Si_O_Si_bridges": 43, "oxygens_on_one_Si": 10, "O_O_bonds": 0}, "structure_from_the_learned_potentials": {"cell_angstrom": [10.5, 10.5, 30.0], "elements": "O Si O O Si O O O Si O O O Si Si O O Si O O Si Si Si O O O O O O O Si Si O O Si O Si Si O Si O O O O O O O Si O O Si O Si O Si O Si O O O Si O O O Si O O Si Si O O O O O O Hf O O Hf O Hf O Hf O O Hf O O O O O O Hf O O Hf Hf O O Hf O Hf O O O O O O Hf Hf Hf O Hf O Hf Hf O Hf O O O O Hf O O O Hf Hf O O Hf O O O Hf O O Hf O O O Hf O O O Po O O Po O O O O Po In In Po O O O O O Po O O O O Po", "tags": "11101001111001111000000001101101110011010000100011111010011010010000101122212222121121212211212111112211211111222112112211221221122212111222122111111111111111111111111", "positions_angstrom": [[0.468, 7.698, 13.042], [0.027, 9.055, 13.917], [5.956, 6.13, 9.389], [5.727, 4.44, 7.587], [4.434, 7.016, 13.428], [9.86, 3.636, 6.187], [4.069, 10.345, 7.926], [7.385, 7.918, 10.64], [0.228, 10.118, 11.282], [6.914, 3.876, 9.983], [0.252, 2.524, 14.485], [3.89, 1.062, 5.583], [5.192, 7.603, 6.371], [6.018, 1.08, 11.297], [1.533, 4.13, 9.836], [3.22, 5.89, 9.433], [1.631, 5.714, 9.476], [2.062, 2.992, 5.936], [9.553, 6.292, 6.345], [6.739, 4.906, 8.744], [4.602, 10.347, 6.38], [10.162, 10.208, 6.813], [0.714, 2.523, 8.123], [4.682, 3.587, 5.499], [3.867, 2.398, 7.842], [9.162, 8.586, 14.651], [1.578, 2.69, 12.001], [0.279, 1.008, 6.016], [9.004, 2.445, 9.37], [8.46, 8.621, 9.641], [3.622, 2.554, 6.222], [1.107, 6.598, 10.756], [7.517, 1.688, 11.347], [5.93, 8.41, 11.219], [6.201, 0.14, 6.548], [4.479, 6.776, 9.215], [1.643, 7.666, 11.883], [0.393, 1.047, 10.548], [4.22, 1.172, 8.868], [3.009, 1.632, 9.962], [7.399, 4.626, 5.611], [4.439, 8.884, 5.673], [8.222, 4.952, 8.058], [5.248, 6.187, 5.576], [5.557, 1.239, 9.736], [1.017, 6.368, 8.053], [5.783, 4.693, 5.994], [9.318, 7.638, 8.681], [10.351, 8.737, 17.363], [1.202, 3.355, 13.415], [4.863, 5.518, 13.685], [2.526, 3.055, 10.692], [1.57, 9.162, 11.212], [8.778, 4.847, 6.511], [4.304, 7.881, 14.83], [7.301, 9.563, 7.051], [8.658, 9.953, 6.272], [9.003, 3.864, 11.616], [0.539, 4.856, 13.219], [10.303, 7.266, 7.437], [6.04, 9.987, 11.548], [10.142, 0.188, 8.367], [4.367, 7.405, 7.742], [8.11, 2.981, 10.596], [7.586, 9.566, 8.653], [0.325, 8.695, 6.783], [10.347, 1.604, 9.134], [0.586, 2.57, 6.508], [10.326, 10.263, 12.839], [6.732, 8.081, 6.648], [9.48, 9.352, 10.612], [4.672, 8.046, 10.246], [8.756, 9.417, 22.486], [5.256, 6.694, 22.686], [1.757, 8.168, 24.072], [3.505, 5.253, 20.896], [3.498, 1.772, 24.495], [0.003, 0.332, 22.965], [5.249, 4.164, 22.489], [0.003, 5.58, 22.972], [5.334, 0.325, 18.93], [5.258, 8.167, 24.076], [10.372, 10.363, 20.745], [3.623, 2.782, 20.341], [7.004, 0.33, 22.973], [10.268, 3.89, 16.747], [7.002, 1.77, 24.5], [3.504, 0.171, 20.852], [0.006, 9.463, 24.439], [1.754, 6.693, 22.684], [3.826, 8.293, 19.81], [8.743, 3.751, 20.349], [1.753, 1.444, 22.68], [3.056, 7.266, 12.548], [8.75, 2.916, 24.076], [3.487, 1.245, 18.907], [6.713, 8.166, 20.07], [7.061, 0.094, 20.926], [5.406, 4.005, 16.83], [5.676, 5.284, 18.548], [1.75, 2.916, 24.073], [7.009, 9.463, 24.449], [10.482, 5.219, 20.687], [5.214, 1.752, 12.537], [3.506, 7.024, 24.495], [8.262, 4.821, 14.34], [3.073, 0.702, 16.921], [5.157, 4.176, 20.308], [0.016, 1.22, 19.181], [1.604, 9.809, 16.787], [0.002, 1.769, 24.497], [3.504, 5.581, 22.97], [8.755, 6.694, 22.685], [7.293, 6.478, 19.112], [1.858, 3.899, 20.347], [8.753, 1.447, 22.683], [2.104, 9.058, 20.417], [1.695, 2.401, 18.735], [3.508, 9.466, 24.447], [0.007, 7.021, 24.5], [0.266, 1.051, 16.975], [6.983, 1.609, 18.432], [5.261, 9.414, 22.49], [5.254, 1.443, 22.686], [6.978, 5.353, 20.867], [8.757, 8.167, 24.073], [7.003, 5.579, 22.974], [4.046, 5.463, 16.397], [2.486, 8.003, 17.078], [3.503, 0.33, 22.97], [6.994, 4.212, 24.45], [1.76, 9.415, 22.486], [1.75, 10.315, 18.913], [5.25, 2.918, 24.075], [0.074, 2.683, 20.629], [4.833, 2.709, 18.116], [5.284, 9.501, 20.411], [8.744, 4.166, 22.492], [7.008, 7.02, 24.501], [1.75, 4.165, 22.49], [8.563, 9.298, 20.384], [10.496, 4.212, 24.446], [3.499, 4.215, 24.447], [7.501, 7.452, 17.258], [8.518, 9.128, 16.65], [2.559, 3.533, 14.266], [3.794, 3.861, 11.223], [1.382, 2.759, 16.422], [6.776, 2.879, 20.1], [8.459, 10.369, 18.649], [9.028, 7.485, 19.699], [1.209, 9.528, 14.884], [6.048, 1.01, 14.743], [8.78, 3.155, 15.498], [4.343, 3.639, 13.172], [4.345, 7.38, 16.822], [8.862, 2.294, 18.877], [1.797, 4.999, 18.711], [8.678, 5.034, 18.82], [7.866, 1.67, 14.369], [1.114, 7.513, 20.01], [9.202, 5.543, 12.779], [5.22, 2.884, 15.076], [5.682, 7.708, 12.638], [7.228, 3.214, 16.983], [6.627, 0.598, 16.662], [0.155, 6.266, 18.78]]}, "structure_after_r2SCAN": {"cell_angstrom": [10.5, 10.5, 30.0], "elements": "O Si O O Si O O O Si O O O Si Si O O Si O O Si Si Si O O O O O O O Si Si O O Si O Si Si O Si O O O O O O O Si O O Si O Si O Si O Si O O O Si O O O Si O O Si Si O O O O O O Hf O O Hf O Hf O Hf O O Hf O O O O O O Hf O O Hf Hf O O Hf O Hf O O O O O O Hf Hf Hf O Hf O Hf Hf O Hf O O O O Hf O O O Hf Hf O O Hf O O O Hf O O Hf O O O Hf O O O Po O O Po O O O O Po In In Po O O O O O Po O O O O Po", "tags": "11101001111001111000000001101101110011010000100011111010011010010000101122212222121121212211212111112211211111222112112211221221122212111222122111111111111111111111111", "positions_angstrom": [[0.466, 7.63, 12.995], [0.021, 8.978, 13.881], [5.956, 6.131, 9.383], [5.727, 4.44, 7.587], [4.453, 6.947, 13.386], [9.86, 3.636, 6.187], [4.069, 10.345, 7.926], [7.402, 7.879, 10.632], [0.243, 10.094, 11.266], [6.923, 3.88, 9.984], [0.344, 2.367, 14.495], [3.89, 1.062, 5.583], [5.192, 7.603, 6.371], [6.049, 1.05, 11.257], [1.561, 4.103, 9.84], [3.225, 5.883, 9.43], [1.638, 5.687, 9.463], [2.062, 2.992, 5.936], [9.553, 6.292, 6.345], [6.739, 4.906, 8.744], [4.602, 10.347, 6.38], [10.162, 10.208, 6.813], [0.714, 2.523, 8.123], [4.682, 3.587, 5.499], [3.867, 2.398, 7.842], [9.145, 8.524, 14.587], [1.629, 2.641, 12.01], [0.279, 1.008, 6.016], [9.033, 2.48, 9.386], [8.459, 8.616, 9.638], [3.622, 2.554, 6.222], [1.104, 6.548, 10.75], [7.536, 1.676, 11.316], [5.954, 8.387, 11.21], [6.201, 0.14, 6.548], [4.479, 6.776, 9.215], [1.653, 7.624, 11.855], [0.406, 1.03, 10.541], [4.22, 1.172, 8.868], [3.014, 1.603, 9.958], [7.399, 4.626, 5.611], [4.439, 8.884, 5.673], [8.222, 4.952, 8.058], [5.248, 6.187, 5.576], [5.57, 1.231, 9.71], [1.017, 6.368, 8.053], [5.783, 4.693, 5.994], [9.318, 7.638, 8.681], [10.398, 8.359, 17.274], [1.275, 3.254, 13.455], [4.908, 5.445, 13.549], [2.555, 3.03, 10.696], [1.572, 9.118, 11.178], [8.778, 4.847, 6.511], [4.34, 7.721, 14.844], [7.301, 9.563, 7.051], [8.658, 9.953, 6.272], [8.976, 3.873, 11.667], [0.598, 4.751, 13.278], [10.303, 7.266, 7.437], [6.102, 9.962, 11.513], [10.142, 0.188, 8.367], [4.367, 7.405, 7.742], [8.12, 2.996, 10.609], [7.586, 9.566, 8.653], [0.325, 8.695, 6.783], [10.347, 1.604, 9.134], [0.586, 2.57, 6.508], [10.369, 10.216, 12.831], [6.732, 8.081, 6.648], [9.471, 9.354, 10.614], [4.682, 8.044, 10.245], [8.87, 9.007, 22.465], [5.371, 6.285, 22.664], [1.871, 7.759, 24.05], [3.609, 4.87, 20.876], [3.612, 1.363, 24.474], [0.117, -0.078, 22.944], [5.364, 3.755, 22.467], [0.117, 5.171, 22.95], [5.471, -0.067, 18.861], [5.373, 7.758, 24.054], [10.472, 9.983, 20.706], [3.763, 2.409, 20.262], [7.118, -0.079, 22.951], [10.427, 3.608, 16.824], [7.116, 1.36, 24.479], [3.629, -0.209, 20.81], [0.121, 9.054, 24.417], [1.868, 6.284, 22.662], [3.928, 7.959, 19.704], [8.844, 3.385, 20.316], [1.867, 1.035, 22.658], [3.064, 7.232, 12.53], [8.865, 2.507, 24.055], [3.614, 0.852, 18.84], [6.815, 7.769, 20.095], [7.167, -0.288, 20.897], [5.511, 3.717, 16.864], [5.741, 4.932, 18.58], [1.865, 2.506, 24.051], [7.124, 9.054, 24.427], [10.593, 4.837, 20.655], [5.249, 1.677, 12.517], [3.62, 6.614, 24.474], [8.44, 4.781, 14.483], [3.178, 0.274, 16.883], [5.275, 3.812, 20.329], [0.133, 0.87, 19.163], [1.657, 9.448, 16.757], [0.117, 1.36, 24.475], [3.618, 5.171, 22.949], [8.87, 6.285, 22.663], [7.402, 6.108, 19.098], [1.992, 3.53, 20.307], [8.867, 1.038, 22.661], [2.208, 8.688, 20.38], [1.825, 2.032, 18.686], [3.623, 9.057, 24.425], [0.122, 6.612, 24.478], [0.354, 0.731, 16.953], [7.084, 1.252, 18.371], [5.376, 9.005, 22.469], [5.368, 1.034, 22.665], [7.116, 4.95, 20.847], [8.872, 7.758, 24.051], [7.118, 5.17, 22.952], [4.185, 5.191, 16.328], [2.499, 7.604, 17.016], [3.618, -0.079, 22.948], [7.108, 3.803, 24.428], [1.874, 9.006, 22.464], [1.828, 9.947, 18.878], [5.365, 2.509, 24.053], [0.195, 2.307, 20.592], [4.919, 2.292, 17.986], [5.398, 9.127, 20.383], [8.859, 3.757, 22.47], [7.122, 6.611, 24.479], [1.865, 3.756, 22.468], [8.67, 8.92, 20.365], [10.61, 3.803, 24.424], [3.614, 3.806, 24.425], [7.521, 7.066, 17.243], [8.533, 8.768, 16.676], [2.639, 3.398, 14.299], [3.835, 3.816, 11.217], [1.472, 2.435, 16.431], [6.861, 2.499, 20.035], [8.524, 9.976, 18.602], [9.136, 7.138, 19.622], [1.232, 9.364, 14.85], [6.201, 0.891, 14.652], [8.897, 3.021, 15.531], [4.394, 3.536, 13.171], [4.38, 7.091, 16.78], [8.962, 1.916, 18.851], [1.92, 4.629, 18.679], [8.791, 4.67, 18.801], [7.947, 1.663, 14.275], [1.213, 7.153, 19.967], [9.288, 5.467, 12.872], [5.302, 2.698, 15.049], [5.684, 7.712, 12.639], [7.335, 2.956, 16.988], [6.837, 0.331, 16.518], [0.278, 5.884, 18.75]]}, "run_times": ["melt and quench of 2 cells with the learned potential PET-MAD, 64 runs (167 atoms): 2,156 to 4,934 s each on 4 vCPUs (AMD EPYC, Intel Xeon).", "r²SCAN relaxation, 125 runs (167 atoms): 555 to 2,486 s each on 16 vCPUs (AMD EPYC, Intel Xeon).", "HSE06 single point, 4 runs (167 atoms): 668 to 1,699 s each on 16 vCPUs (AMD EPYC, Intel Xeon)."]}